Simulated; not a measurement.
{"formula": "Zr2Rh5Pt", "space_group": "Pbam", "property": "electric field gradients and quadrupole couplings", "method": {"name": "r²SCAN", "program": "dft", "known_error": "These runs use's own PAW data, which differ from the ground state's."}, "notes": ["The gradients are for atoms at rest. Vzz is the tensor's principal value of largest size. A coupling is the size of eQVzz/h, for the isotope's tabulated quadrupole moment Q (Stone, IAEA, INDC(NDS)-0833, 2021). A site's number counts its element's sites in the structure's order.", "Spin–orbit coupling is left out, which can move the gradients at and beside Pt. In our tests it moved some heavy elements' by next to nothing, and Bi's in Bi₂Se₃ by over half.", "We haven't compared a gradient at Pt with measurement, so the known error doesn't cover it."], "caution": "Some of these results are doubtful; see the notes after them.", "values": {"sites": {"Zr": {"Vzz_1e21_V_per_m2": 0.52, "asymmetry": 0.11, "isotope": "91Zr", "quadrupole_coupling_size_MHz": 2.19, "highest_NQR_line_MHz": 0.656}, "Rh1": {"Vzz_1e21_V_per_m2": -4.2, "asymmetry": 0.2}, "Rh2": {"Vzz_1e21_V_per_m2": -4.35, "asymmetry": 0.1}, "Rh3": {"Vzz_1e21_V_per_m2": -4.23, "asymmetry": 0.13}, "Pt": {"Vzz_1e21_V_per_m2": -9.45, "asymmetry": 0.12, "Vzz_axis": "at 41° to its shortest bond (to Rh)"}}}, "structure": {"cell": {"a": 5.562, "b": 11.133, "c": 3.959}, "sites": [["Zr", "4g", 0.2428, 0.1275, 0], ["Rh", "2b", 0, 0, 0.5], ["Rh", "4g", 0.2475, 0.3747, 0], ["Rh", "4h", 0.0044, 0.7505, 0.5], ["Pt", "2d", 0, 0.5, 0.5]], "relaxed_in": "r²SCAN", "starting_structure": "a guess, made by putting other elements into another crystal's structure, and relaxing or resizing it with learned potentials"}, "ground_state": {"method": "r²SCAN", "program": "dft", "energy_above_hull_meV_per_atom": 0, "magnetic_order": "none"}, "notes_on_the_results": {"notes": ["At Pt, a coarser mesh of k-points changes the gradient by 6%.", "Among the atoms of Pt, Vzz lies along 2 different directions.", "By Löwdin's projections in the DFT code, Pt's d orbitals hold 8.87 electrons, and dxy + dx²−y² − (dxz + dyz)/2 − dz² is +0.03, with z along the axis of Vzz. These counts move charge from anions to cations, so they compare only between sites with like neighbours, and to about 0.03 electron. A positive imbalance makes Vzz more positive, but uneven p orbitals, which aren't counted, often outweigh it.", "The gradient at Pt is what is left of large parts that cancel.", "At Zr, Rh1, Rh2 and Rh3, a coarser mesh of k-points may change the gradient by up to a quarter, or by 0.04 × 10²¹ V/m² where it is small."]}, "run_times": {"this_property": ["r²SCAN single point with electric field gradients (16 atoms, 704 k-points): 3.5 min on 4 vCPUs (Intel Xeon).", "r²SCAN single point with electric field gradients on a coarser k-mesh as a check (16 atoms, 378 k-points): 54 s on 4 vCPUs (Intel Xeon).", "r²SCAN single point (16 atoms, 378 k-points): 15 s on 16 vCPUs (AMD EPYC).", "Together these used 22 vCPU-minutes."]}}